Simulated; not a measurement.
{"formula": "AgSbSiO5", "space_group": "Pnna", "property": "band gap", "method": {"name": "HSE06, without phonons or spin–orbit coupling, but for the values that name the coupling", "program": "dft", "known_error": "In our tests on 80 compounds of Cu or Ag, HSE06 missed the measured gap by 0.35 eV on average, and was usually too narrow."}, "notes": ["The change that spin–orbit coupling makes to the gap is from HSE06 made self-consistent with it.", "Coordinates of k are in the reciprocal axes of the conventional cell."], "structure": {"cell": {"a": 12.755, "b": 10.761, "c": 6.276}, "sites": [["Ag", "8e", 0.1345, 0.093, 0.4646], ["Sb", "4a", 0, 0, 0], ["Sb", "4d", 0.8674, 0.25, 0.25], ["Si", "4c", 0.25, 0, 0.9228], ["Si", "4d", 0.4383, 0.25, 0.25], ["O", "8e", 0.0171, 0.1327, 0.7867], ["O", "8e", 0.0228, 0.6201, 0.7319], ["O", "8e", 0.1411, 0.7257, 0.0542], ["O", "8e", 0.1495, 0.0099, 0.0807], ["O", "8e", 0.2435, 0.62, 0.7364]], "relaxed_in": "r²SCAN", "starting_structure": "a calculated one from the Open Quantum Materials Database"}, "values": {"band_gap_eV": 3.61, "gap_type": "direct", "valence_top_at": "Γ", "conduction_bottom_at": "Γ", "least_direct_gap_eV": 3.61, "band_gap_with_spin_orbit_eV": 3.55, "gap_type_with_spin_orbit": "indirect, but nearly direct", "least_direct_gap_with_spin_orbit_eV": 3.56}, "ground_state": {"method": "r²SCAN", "program": "dft", "energy_above_hull_meV_per_atom": 30, "band_gap_eV": 2.32, "band_gap_with_spin_orbit_eV": 2.26, "magnetic_order": "none"}, "notes_on_the_results": {"notes": ["The valence bands are as high at the zone-boundary point k = (0.5, 0, 0.5), to within 0.01 eV."]}, "run_times": {"this_property": ["HSE06 single point with band energies, 2 runs (64 atoms): 35 s (4 k-points, bands at 2 k-points) and 68 s (8 k-points, bands at 5 k-points) on 32 vCPUs (AMD EPYC).", "HSE06+SOC single point with band energies (64 atoms, 4 k-points, bands at 2 k-points): 5.6 min on 32 vCPUs (AMD EPYC).", "Together these used 3.9 vCPU-hours."]}}